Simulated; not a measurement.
{"formula": "KTcO4", "space_group": "I4_1/a", "property": "point defect", "of": {"defect": "O vacancy"}, "method": {"name": "HSE06 supercell at one k-point, with the atoms held where r²SCAN left them after a search in PBEsol, and corrected for its size", "program": "VASP 6.6.1, with our DFT code for the band gap and the permittivities, and pydefect 0.10.1 for the correction", "known_error": "Seven anion vacancies' levels were 0.5 eV from measured ones on average."}, "notes": ["Charges from +2 to 0 were calculated, in a supercell of 60 atoms whose images lie 10.9 Å apart. There, at one mean-value k-point, away from Γ, VASP relaxed six defect structures with PBEsol, and then, with r²SCAN, the best at each charge that the defect held. A relaxation stops, often at its first step in the second functional, once it is predicted to gain under 4 meV more in the first or 8 meV in the second, and that gain is counted. One that runs out of steps may have up to 50 meV left. The size correction (after Kumagai and Oba) uses a static permittivity of 4.8 to 5.6 by axis.", "Only the nearest neighbours are listed, so longer bonds may be left out.", "The remaining notes are on the crystal's structure and ground state.", "The gap in r²SCAN is typically 20 to 30% too narrow, by our tests."], "caution": "Some of these results are doubtful; see the notes after them.", "structure": {"origin_choice": 2, "cell": {"a": 5.657, "c": 12.62}, "sites": [["K", "4a", 0, 0.25, 0.125], ["Tc", "4b", 0, 0.25, 0.625], ["O", "16f", 0.1198, 0.0314, 0.7024]], "relaxed_in": "r²SCAN", "starting_structure": "a calculated one from the Materials Project"}, "values": {"host_band_gap_eV": 4.77, "stable_charges": [2, 1, 0], "further_charges_may_be_stable": true, "transition_levels": [{"charges": "+2/+1", "above_valence_band_eV": 1.61, "below_conduction_band_eV": 3.16}, {"charges": "+1/0", "above_valence_band_eV": 2.83, "below_conduction_band_eV": 1.94}]}, "ground_state": {"method": "r²SCAN", "program": "our DFT code", "energy_above_hull_meV_per_atom": 0, "magnetic_order": "none"}, "notes_on_the_results": {"notes": ["VASP then ran HSE06 on three of the defect's structures and on the perfect cell, with the atoms held. Those are the states that were stable in r²SCAN or might become so, and the hybrid hasn't tested any other charge. The valence-band top is the perfect cell's highest level, moved by r²SCAN's step from its k-point to the true top, and the gap of 4.8 eV is HSE06's by our DFT code.", "As the Fermi level rises through the gap, the defect's charge goes from +2 to +1, then 0. (+2/+1) lies 1.61 eV above the valence-band top and 3.16 eV below the conduction-band bottom. (+1/0) lies 2.83 eV above the valence-band top and 1.94 eV below the conduction-band bottom. No negative state was found to be stable in the gap.", "Counting from the valence-band top, the study from r²SCAN's energies, in the same gap, has (+2/+1) at 1.64 eV; (+1/0) at 2.95 eV.", "At a charge of +2, one O atom nearby moves 1.3 Å, to lie between two empty sites, and then has 2 Tc at 1.80 to 2.01 Å, while 4 other O atoms move 0.7 to 1.2 Å. At a charge of +1, with one unpaired electron and 72% of the atoms' spin on one Tc, one O atom nearby moves 1.0 Å, to lie between two empty sites, and then has 1 Tc at 1.77 Å, while 4 other O atoms move 0.5 to 1.0 Å. At a charge of 0, its nearest Tc (at first 1.72 Å away) moves about 0.15 Å outwards.", "At a charge of +1, HSE06 leaves a force of 0.9 eV/Å, net of any in the perfect cell, on an atom, so that state might gain up to some tenths of an eV by relaxing.", "No run was made at a negative charge, since the search stops where PBEsol shows no level of the defect's own for more electrons, so such a state isn't ruled out.", "HSE06 often makes so wide a gap too narrow, by a few tenths of an eV or, in the widest, by over 2 eV, so levels may lie further from one edge or both than is given, and one just inside the true gap may be missed.", "The remaining notes are on the crystal's structure and ground state.", "Learned potentials relaxed some other structures of this formula and put them higher, and DFT didn't calculate them, so one may still be lower."]}, "run_times": {"this_property": ["Our DFT code, r²SCAN single point (12 atoms, 4×4×4 k-mesh): 7 s on 4 vCPUs (AMD EPYC).", "Our DFT code, HSE06 single point (12 atoms, 32 k-points): 39 s on 16 vCPUs (AMD EPYC).", "Our DFT code, r²SCAN single point with band energies (12 atoms, 5×5×5 k-mesh, bands at 4 k-points): 7 s on 4 vCPUs (AMD EPYC).", "Our DFT code, r²SCAN DFPT Γ-point phonons, permittivity and Born charges with their ground state (12 atoms, 4×4×4 k-mesh, further k-points of its own for the field's response): 20 s on 16 vCPUs (AMD EPYC).", "pydefect, finite-size charge corrections, 8 runs: 2 to 3 s each on 4 vCPUs, summing to 19 s.", "Its runs, timed or not, include those on the perfect crystal, and the semilocal search for the defect's structures."]}}